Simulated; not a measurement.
{"series": "Responses to fields and strains: Fluorite oxides with 2 Al on cation sites, 2 Sc on cation sites and 2 anion vacancies, in a cell of 32 formula units, stress-free", "what_changes": "the host", "about": "These values are gathered from the members' own records, and the series may have further members that aren't given here. A pair of members is compared in the methods that have both. The methods disagree on it if two put it in opposite orders, each by more than any stated margin, and it's otherwise too close to tell if one is within that margin. Signs are counted likewise. A percentage is null where the mean size is within the margin. Agreement between methods doesn't show that they're right.", "quantities": [{"quantity": "the polar phase's mean static permittivity", "methods_and_checks": ["DFT, for one domain at 0 K, from structures that the learned potential PET-MAD proposed. Each functional has its own relaxations. Against measurements, the static permittivity of stress-free cells in r²SCAN+rVV10 had errors of −31 to +145% (8 values) in HfO2 and its alloys and −11 to +27% (6 values) in ZrO2 and its alloys."], "members": [{"member": "Hf0.5Zr0.5O2", "note": "Its own record lists a doubt. Of two searches for the stress-free polar phase, before any neutral vacancy was added, the less distorted cell was kept, which lay 14% of the way to another phase or variant. The other, at 32%, was 4 meV per formula unit lower in r²SCAN+rVV10.", "r²SCAN+rVV10": 25.8, "r²SCAN": 26.5, "PBEsol": 27.7, "LDA": 25.2, "HSE06": 28.3}, {"member": "HfO2", "note": "In LDA and HSE06 the polar cell lies 25 to 28% of the way from the pure phase to the tetragonal phase, so its piezoelectric constants can be far from an undistorted one's. In HSE06 the polar cell would deform if it were wholly free, so its permittivity is only that of a held cell.", "r²SCAN+rVV10": 31.0, "r²SCAN": 31.9, "PBEsol": 35.9, "LDA": 26.9}, {"member": "ZrO2", "note": "In r²SCAN and HSE06 the polar cell lies 27 to 28% of the way from the pure phase to the tetragonal phase, so its piezoelectric constants can be far from an undistorted one's. Of two searches for the stress-free polar phase, before any neutral vacancy was added, the less distorted cell was kept, which lay 23% of the way to another phase or variant. The other, at 30%, was 5 meV per formula unit lower in r²SCAN+rVV10. The polar phase's ions don't respond linearly to fields of ±1 MV/cm in r²SCAN+rVV10, so its linear values may hold only for much smaller ones.", "r²SCAN+rVV10": 31.2, "r²SCAN": 32.1, "PBEsol": 31.0, "HSE06": 30.7}]}, {"quantity": "the polar phase's e33, in C/m²", "methods_and_checks": ["DFT, for one domain at 0 K, from structures that the learned potential PET-MAD proposed. Each functional has its own relaxations. Signs are for an axis along the polarisation, as counted from the fluorite structure. This quantity wasn't checked against measurements in HfO2 or ZrO2."], "members": [{"member": "Hf0.5Zr0.5O2", "note": "Its own record lists a doubt. Of two searches for the stress-free polar phase, before any neutral vacancy was added, the less distorted cell was kept, which lay 14% of the way to another phase or variant. The other, at 32%, was 4 meV per formula unit lower in r²SCAN+rVV10.", "r²SCAN": -1.68, "PBEsol": -1.95, "LDA": -1.8, "HSE06": -1.69}, {"member": "HfO2", "note": "In LDA and HSE06 the polar cell lies 25 to 28% of the way from the pure phase to the tetragonal phase, so its piezoelectric constants can be far from an undistorted one's. In HSE06 the polar cell would deform if it were wholly free.", "r²SCAN": 0.11, "PBEsol": 0.59, "LDA": -0.2}, {"member": "ZrO2", "note": "In r²SCAN and HSE06 the polar cell lies 27 to 28% of the way from the pure phase to the tetragonal phase, so its piezoelectric constants can be far from an undistorted one's. Of two searches for the stress-free polar phase, before any neutral vacancy was added, the less distorted cell was kept, which lay 23% of the way to another phase or variant. The other, at 30%, was 5 meV per formula unit lower in r²SCAN+rVV10. The polar phase's ions don't respond linearly to fields of ±1 MV/cm in r²SCAN+rVV10, so its linear values may hold only for much smaller ones.", "r²SCAN": -1.98, "PBEsol": -1.83, "HSE06": -1.83}]}, {"quantity": "the polar phase's d33 with its plane clamped, in pm/V", "methods_and_checks": ["DFT, for one domain at 0 K, from structures that the learned potential PET-MAD proposed. Each functional has its own relaxations. Signs are for an axis along the polarisation, as counted from the fluorite structure. This quantity wasn't checked against measurements in HfO2 or ZrO2."], "members": [{"member": "Hf0.5Zr0.5O2", "note": "Its own record lists a doubt. Of two searches for the stress-free polar phase, before any neutral vacancy was added, the less distorted cell was kept, which lay 14% of the way to another phase or variant. The other, at 32%, was 4 meV per formula unit lower in r²SCAN+rVV10. The polar phase's softest strain has a modulus of 40 GPa in r²SCAN+rVV10, 40 GPa in r²SCAN, 40 GPa in PBEsol, 61 GPa in LDA and 28 GPa in HSE06, so the constants d that involve it are uncertain.", "r²SCAN": -5.51, "PBEsol": -7.15, "LDA": -5.2, "HSE06": -6.59}, {"member": "HfO2", "note": "In LDA and HSE06 the polar cell lies 25 to 28% of the way from the pure phase to the tetragonal phase, so its piezoelectric constants can be far from an undistorted one's. In HSE06 the polar cell would deform if it were wholly free. The polar phase's softest strain has a modulus of 33 GPa in r²SCAN+rVV10, 23 GPa in r²SCAN, 26 GPa in PBEsol and 48 GPa in LDA, so the constants d that involve it are uncertain.", "r²SCAN": 1.75, "PBEsol": 3.44, "LDA": -0.21}, {"member": "ZrO2", "note": "In r²SCAN and HSE06 the polar cell lies 27 to 28% of the way from the pure phase to the tetragonal phase, so its piezoelectric constants can be far from an undistorted one's. Of two searches for the stress-free polar phase, before any neutral vacancy was added, the less distorted cell was kept, which lay 23% of the way to another phase or variant. The other, at 30%, was 5 meV per formula unit lower in r²SCAN+rVV10. The polar phase's ions don't respond linearly to fields of ±1 MV/cm in r²SCAN+rVV10, so its linear values may hold only for much smaller ones.", "r²SCAN": -5.66, "PBEsol": -5.11, "HSE06": -5.11}]}, {"quantity": "the tetragonal phase's mean static permittivity", "methods_and_checks": ["DFT, for one domain at 0 K, from structures that the learned potential PET-MAD proposed. Each functional has its own relaxations. Against measurements, the static permittivity of stress-free cells in r²SCAN+rVV10 had errors of −31 to +145% (8 values) in HfO2 and its alloys and −11 to +27% (6 values) in ZrO2 and its alloys."], "members": [{"member": "Hf0.5Zr0.5O2", "note": "In every method the tetragonal cell has distorted with the cell's own period, and only 57 to 67% of the Hf and Zr that could have eight bonds keep them. That can halve its permittivity. In r²SCAN+rVV10 the tetragonal cell would deform if it were wholly free, so its permittivity is only that of a held cell. The other methods weren't tested for that. The tetragonal phase's ions don't respond linearly to fields of ±1 MV/cm in r²SCAN+rVV10, so its linear values may hold only for much smaller ones.", "LDA": 35.2, "HSE06": 35.7}, {"member": "HfO2", "note": "In every method the tetragonal cell has distorted with the cell's own period, and only 38 to 48% of the Hf and Zr that could have eight bonds keep them. That can halve its permittivity.", "r²SCAN+rVV10": 26.8, "r²SCAN": 26.5, "PBEsol": 28.0, "LDA": 27.0, "HSE06": 25.0}, {"member": "ZrO2", "note": "In every method the tetragonal cell has distorted with the cell's own period, and only 62% of the Hf and Zr that could have eight bonds keep them. That can halve its permittivity.", "r²SCAN+rVV10": 31.1, "r²SCAN": 36.1, "PBEsol": 34.0, "LDA": 29.4, "HSE06": 33.6}]}, {"quantity": "the monoclinic phase's mean static permittivity", "methods_and_checks": ["DFT, for one domain at 0 K, from structures that the learned potential PET-MAD proposed. Each functional has its own relaxations. Against measurements, the static permittivity of stress-free cells in r²SCAN+rVV10 had errors of −31 to +145% (8 values) in HfO2 and its alloys and −11 to +27% (6 values) in ZrO2 and its alloys."], "members": [{"member": "Hf0.5Zr0.5O2", "r²SCAN+rVV10": 18.2, "r²SCAN": 18.7, "PBEsol": 19.1, "LDA": 18.1, "HSE06": 18.2}, {"member": "HfO2", "r²SCAN+rVV10": 17.4, "r²SCAN": 18.0, "PBEsol": 18.3, "LDA": 17.3, "HSE06": 17.6}, {"member": "ZrO2", "r²SCAN+rVV10": 19.9, "r²SCAN": 20.7, "PBEsol": 20.7, "LDA": 19.2, "HSE06": 22.9}], "agreement": {"margin": 0.2, "all methods": {"on_each_member's_sign": {"agree": 3, "disagree": 0}, "on_each_pair's_order": {"agree": 3, "disagree": 0}}, "r²SCAN against r²SCAN+rVV10": {"on_each_member's_sign": {"agree": 3, "disagree": 0}, "on_each_pair's_order": {"agree": 3, "disagree": 0}, "mean_difference": 0.633, "mean_absolute_difference_as_percent_of_the_mean_size": 3.4, "mean_absolute_difference_in_changes_between_members_as_percent_of_their_mean_size": 12.0}, "PBEsol against r²SCAN+rVV10": {"on_each_member's_sign": {"agree": 3, "disagree": 0}, "on_each_pair's_order": {"agree": 3, "disagree": 0}, "mean_difference": 0.867, "mean_absolute_difference_as_percent_of_the_mean_size": 4.7, "mean_absolute_difference_in_changes_between_members_as_percent_of_their_mean_size": 4.0}, "LDA against r²SCAN+rVV10": {"on_each_member's_sign": {"agree": 3, "disagree": 0}, "on_each_pair's_order": {"agree": 3, "disagree": 0}, "mean_difference": -0.3, "mean_absolute_difference_as_percent_of_the_mean_size": 1.6, "mean_absolute_difference_in_changes_between_members_as_percent_of_their_mean_size": 24.0}, "HSE06 against r²SCAN+rVV10": {"on_each_member's_sign": {"agree": 3, "disagree": 0}, "on_each_pair's_order": {"agree": 3, "disagree": 0}, "mean_difference": 1.07, "mean_absolute_difference_as_percent_of_the_mean_size": 5.8, "mean_absolute_difference_in_changes_between_members_as_percent_of_their_mean_size": 120.0}}}]}